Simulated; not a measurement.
{"formula": "V3Cr3Ga2", "space_group": "R32", "property": "plasma frequency and Fermi velocity", "method": {"name": "r²SCAN", "program": "The DFT code and BoltzTraP2 26.3.1", "known_error": "In our tests on 28 metals, its plasma frequencies missed the measured ones by 13% in the median and were mostly too high, most of all in the magnets Fe and FeSn, at 1.7 and 2.6 times the measured."}, "notes": ["BoltzTraP2 interpolated the bands from 213 irreducible k-points. The sums over the Fermi surface are at 300 K, without spin–orbit coupling. The plasma frequency is Drude's, unscreened. All electrons are taken to have one mean free path λ, which isn't calculated. Correlations that make electrons heavier are left out.", "These are the figures of the magnetic order that is given, and can change much with that order.", "The remaining notes are on the crystal's structure and ground state.", "r²SCAN puts the magnetic metals Cr, Fe and Co too low in energy beside many of their compounds, so one that has been made can seem unstable, most of all where that element is among its competing phases.", "r²SCAN can give a metal moments that are too large, or that the real one lacks, and can choose the wrong order.", "r²SCAN's large moments on V made several metals' volumes over 5% too large in our tests."], "structure": {"cell": {"a": 6.796, "c": 8.357}, "sites": [["V", "9d", 0.7463, 0, 0], ["Cr", "9e", 0.2607, 0, 0.5], ["Ga", "6c", 0, 0, 0.2554]], "relaxed_in": "r²SCAN", "starting_structure": "a calculated one from the Open Quantum Materials Database"}, "values": {"plasma_frequency_eV": 2.48, "rms_fermi_velocity_1e5_m_per_s": 2.69, "resistivity_times_mean_free_path_1e-16_ohm_m2": 23.2, "lowest_plasma_frequency_eV": 2.17, "highest_plasma_frequency_eV": 2.63, "resistivity_times_mean_free_path_along_best_axis_1e-16_ohm_m2": 21.8, "resistivity_times_mean_free_path_along_worst_axis_1e-16_ohm_m2": 26.7, "spin_polarisation_of_current_percent": 38}, "ground_state": {"method": "r²SCAN", "program": "dft", "energy_above_hull_meV_per_atom": 42, "magnetic_order": "ferrimagnetic"}, "notes_on_the_results": {"notes": ["The plasma frequency is 2.63 eV in the ab plane and 2.17 along c, with a root mean square of 2.48.", "The resistivity times λ is 21.8 × 10⁻¹⁶ Ω m² in the ab plane and 26.7 along c, with a harmonic mean of 23.2.", "The mean plasma frequency is 2.06 eV for the majority spin and 1.38 eV for the minority spin, which add in squares. In these sums the two spins have 0.20 and 0.26 states per eV and atom, with root-mean-square velocities of 3.41 and 1.98 × 10⁵ m/s. With one relaxation time, the current's spin polarisation is 38%, in favour of the majority spin."]}, "run_times": {"this_property": ["r²SCAN single point with band energies, 3 runs (8 atoms, 864 k-points, spin-polarised): from 15 s (bands at 88 k-points) to 34 s (bands at 320 k-points) on 16 vCPUs (AMD EPYC), summing to 71 s.", "BoltzTraP2, band interpolation and Boltzmann transport, 2 runs (8 atoms, 8 bands): 4 s (88 irreducible k-points) and 5 s (213 irreducible k-points) on 4 vCPUs (AMD EPYC).", "Together these used 20 vCPU-minutes."]}}